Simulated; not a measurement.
{"material": "In₀.₁₂₅Ga₀.₈₇₅N/In₀.₂₅Al₀.₄₃₇₅Ga₀.₃₁₂₅N on In₀.₁₂₅Ga₀.₈₇₅N(0001)", "family": "junctions of wurtzite nitrides and oxides", "design": {"substrate": "In0.125Ga0.875N", "face": "0001", "first": "In0.125Ga0.875N", "second": "In0.25Al0.4375Ga0.3125N"}, "junction": "In₀.₁₂₅Ga₀.₈₇₅N/In₀.₂₅Al₀.₄₃₇₅Ga₀.₃₁₂₅N on In₀.₁₂₅Ga₀.₈₇₅N(0001)", "substrate": "In0.125Ga0.875N", "face": "0001", "method": "VASP 6.6.1, with our DFT code for larger cells. Each layer is strained to the substrate's lattice and relaxed in r²SCAN+rVV10. Its band edges are HSE06's, plus the shift that spin–orbit coupling gives the valence edge in r²SCAN. A superlattice of the two, relaxed in r²SCAN, lines them up. An alloy's conduction edge is the centre of its lowest unfolded valley. For the second layer, our DFT code then relaxed the small cell and several random ones of 256 atoms in r²SCAN+rVV10, under the same strain, and calculated their levels in HSE06. The random cells' mean edges take the place of the small cell's. They are lined up with that cell by the mean potential at their atoms. The two programs' energies are matched at the small cell's highest filled and lowest empty levels, and our DFT code's unfolded weights are scaled to match VASP's in the small cell. The superlattice, the spin–orbit shift and the structures that are shown are the small cell's.", "check_against_measurements": {"summary": "Against ten measured wurtzite junctions, all with GaN or ZnO as one side, changes in the barrier for holes were worse than predicting none. That comes from ScAlN on GaN, which missed a second-hand value (Jin et al., 2020, as quoted by Lonergan et al., 2026) by 0.79 eV. Our DFT code gives the same barrier within 0.01, and the cause is unchecked. Scandium was left out of these rules after that was seen. The other nine missed by 0.07 on average, where their measured barriers average only 0.11 and none is over 0.25, so they miss the bar too. Of four barriers for electrons, two came out at about half the measured value, and one at over twice it. Larger barriers are unchecked, and the gaps weren't scored.", "properties": {"barrier for electrons": {"bar": "missed, with only four measured junctions against the six needed, which were 0.18 eV off on barriers that average 0.33", "least_change_taken_as_resolved": "0.35 eV"}, "barrier for holes": {"bar": "missed, with an error in a change of 0.25 eV, or 0.09 without one junction with scandium, where predicting no change has 0.17 and the bar is half of that", "least_change_taken_as_resolved": "0.35 eV"}}, "failed": {"barrier for holes, counting one junction with scandium, which was then left out of the family": "an error in a change of 0.25 eV, against a bar of 0.09 and 0.17 for predicting no change"}}, "limits": "The atoms are at rest and the interfaces abrupt. Each layer is taken as coherent and uniform, whether or not it could be grown so. This method's gaps are mostly too small, by up to about 0.3 eV in cubic III–V compounds, 0.5 in cubic II–VI ones and 0.9 in ZnO, so it can close a narrow gap that is really open. On this polar face the layers' polarisation gives them fields. The barriers are the steps at the interfaces, without those. In the second layer, the small cell lines indium up in a chain, which tends to lift and split its top valence levels. That is why the edges are from larger cells. The splitting and the structures that are shown, the superlattice's too, have the chain, and aren't the random alloy's. The random cells' standard errors are only from the scatter between them, and their edges aren't known to have converged with their size. In the second layer, the highest level of some random cells is a tail state with little of Γ's weight, and their band itself lies lower. The alloy of the first layer has only its small cell. An alloy's small cell can split its top valence bands without any strain, which lifts its valence edge. The small cell also mixes the valleys, so the conduction edge can lie 0.3 eV or more above the cell's lowest level, and is then uncertain by about 0.1. The line-up is the mean over two cuts of the alloy's cell, of which the first is shown. The check against measurements was made without the larger cells, so it doesn't test that step.", "definition": "A barrier is the step in energy that a carrier meets in passing from the first layer into the second, as the mean of the superlattice's two interfaces. For electrons it is the second layer's conduction edge less the first's, and for holes the first layer's valence edge less the second's.", "barriers_eV": {"HSE06": {"electrons": 0.112, "holes": 0.246}, "HSE06 with spin–orbit coupling": {"electrons": 0.112, "holes": 0.24}}, "alignment_as_calculated": "of type I, with both carriers in the first layer, though its smaller barrier is near enough to zero for the method's error to change the type", "fields_along_0001_in_the_superlattices_layers_MV_per_cm": [-0.7, 0.2], "first_layer": {"material": "In0.125Ga0.875N", "cell": "one special quasirandom structure of 32 atoms", "unstrained_a_by_Vegards_law_A": 3.227, "mean_strain_in_plane_percent": 0.0, "strain_along_growth_axis_percent": 0.04, "mean_tensile_stress_in_plane_GPa": -0.1, "mean_bond_lengths_A": {"Ga–N": 1.957, "In–N": 2.102}, "band_gap_eV": {"HSE06": 2.683, "HSE06 with spin–orbit coupling": 2.689}, "HSE06_valleys_above_conduction_edge_eV": {"Γ": [0.0], "U": [2.45, 2.42, 2.45], "M": [3.44, 3.43, 3.44], "K": [3.48]}, "r2SCAN_splitting_of_top_two_valence_bands_by_strain_and_the_cells_low_symmetry_eV": 0.019, "structure_before_relaxing": {"cell_A": [[6.454, 0.0, 0.0], [-3.227, 5.589, 0.0], [0.0, 0.0, 10.496]], "symbols": ["In", "N", "Ga", "N", "Ga", "N", "Ga", "N", "Ga", "N", "In", "N", "Ga", "N", "Ga", "N", "Ga", "N", "Ga", "N", "Ga", "N", "Ga", "N", "Ga", "N", "Ga", "N", "Ga", "N", "Ga", "N"], "positions_A": [[-0.0, 1.863, 1.312], [-0.0, 1.863, 3.28], [1.614, 0.932, 3.936], [1.614, 0.932, 0.656], [-0.0, 1.863, 6.56], [-0.0, 1.863, 8.528], [1.614, 0.932, 9.184], [1.614, 0.932, 5.904], [-1.614, 4.658, 1.312], [-1.614, 4.658, 3.28], [-0.0, 3.726, 3.936], [-0.0, 3.726, 0.656], [-1.614, 4.658, 6.56], [-1.614, 4.658, 8.528], [-0.0, 3.726, 9.184], [-0.0, 3.726, 5.904], [3.227, 1.863, 1.312], [3.227, 1.863, 3.28], [4.84, 0.932, 3.936], [4.84, 0.932, 0.656], [3.227, 1.863, 6.56], [3.227, 1.863, 8.528], [4.84, 0.932, 9.184], [4.84, 0.932, 5.904], [1.614, 4.658, 1.312], [1.614, 4.658, 3.28], [3.227, 3.726, 3.936], [3.227, 3.726, 0.656], [1.614, 4.658, 6.56], [1.614, 4.658, 8.528], [3.227, 3.726, 9.184], [3.227, 3.726, 5.904]]}, "structure_after_relaxing": {"cell_A": [[6.454, 0.0, 0.0], [-3.227, 5.589, 0.0], [0.0, 0.0, 10.501]], "symbols": ["In", "N", "Ga", "N", "Ga", "N", "Ga", "N", "Ga", "N", "In", "N", "Ga", "N", "Ga", "N", "Ga", "N", "Ga", "N", "Ga", "N", "Ga", "N", "Ga", "N", "Ga", "N", "Ga", "N", "Ga", "N"], "positions_A": [[-0.0, 1.85, 1.288], [-0.0, 1.759, 3.399], [1.618, 0.919, 3.966], [1.72, 0.884, 0.586], [0.0, 1.84, 6.599], [0.0, 1.853, 8.568], [1.636, 0.926, 9.153], [1.619, 0.919, 5.936], [-1.62, 4.673, 1.262], [-1.708, 4.721, 3.216], [0.0, 3.76, 3.983], [0.0, 3.838, 0.604], [-1.635, 4.657, 6.601], [-1.632, 4.655, 8.546], [-0.0, 3.744, 9.149], [-0.0, 3.726, 6.102], [3.227, 1.852, 1.302], [3.227, 1.86, 3.292], [4.835, 0.919, 3.966], [4.734, 0.884, 0.586], [3.227, 1.868, 6.55], [3.227, 1.874, 8.504], [4.818, 0.926, 9.153], [4.835, 0.919, 5.936], [1.62, 4.673, 1.262], [1.708, 4.721, 3.216], [3.227, 3.74, 3.909], [3.227, 3.714, 0.649], [1.635, 4.657, 6.601], [1.632, 4.655, 8.546], [3.227, 3.716, 9.187], [3.227, 3.728, 5.892]]}}, "second_layer": {"material": "In0.25Al0.4375Ga0.3125N", "cell": "one special quasirandom structure of 32 atoms, and 12 random cells of 256 for its edges", "unstrained_a_by_Vegards_law_A": 3.237, "mean_strain_in_plane_percent": -0.31, "strain_along_growth_axis_percent": 0.61, "mean_tensile_stress_in_plane_GPa": -0.7, "mean_bond_lengths_A": {"Al–N": 1.914, "Ga–N": 1.964, "In–N": 2.107}, "band_gap_eV": {"HSE06": 3.041, "HSE06 with spin–orbit coupling": 3.041}, "standard_errors_of_the_random_cells_mean_eV": {"valence_edge": 0.022, "conduction_edge": 0.007, "gap": 0.027}, "small_cells_HSE06_valleys_above_its_own_conduction_edge_eV": {"Γ": [0.0], "U": [2.19, 2.12, 2.16], "K": [2.89], "M": [3.1, 3.01, 3.04]}, "small_cells_r2SCAN_splitting_of_top_two_valence_bands_by_strain_and_its_low_symmetry_eV": 0.077, "small_cells_own_highest_level_above_the_valence_edge_eV": 0.175, "structure_before_relaxing": {"cell_A": [[6.454, 0.0, 0.0], [-3.227, 5.589, 0.0], [0.0, 0.0, 10.463]], "symbols": ["In", "N", "Ga", "N", "Ga", "N", "Al", "N", "Ga", "N", "Al", "N", "In", "N", "Al", "N", "Al", "N", "Al", "N", "Ga", "N", "In", "N", "Al", "N", "Al", "N", "In", "N", "Ga", "N"], "positions_A": [[-0.0, 1.863, 1.308], [-0.0, 1.863, 3.27], [1.614, 0.932, 3.924], [1.614, 0.932, 0.654], [-0.0, 1.863, 6.54], [-0.0, 1.863, 8.502], [1.614, 0.932, 9.155], [1.614, 0.932, 5.886], [-1.614, 4.658, 1.308], [-1.614, 4.658, 3.27], [-0.0, 3.726, 3.924], [-0.0, 3.726, 0.654], [-1.614, 4.658, 6.54], [-1.614, 4.658, 8.502], [-0.0, 3.726, 9.155], [-0.0, 3.726, 5.886], [3.227, 1.863, 1.308], [3.227, 1.863, 3.27], [4.84, 0.932, 3.924], [4.84, 0.932, 0.654], [3.227, 1.863, 6.54], [3.227, 1.863, 8.502], [4.84, 0.932, 9.155], [4.84, 0.932, 5.886], [1.614, 4.658, 1.308], [1.614, 4.658, 3.27], [3.227, 3.726, 3.924], [3.227, 3.726, 0.654], [1.614, 4.658, 6.54], [1.614, 4.658, 8.502], [3.227, 3.726, 9.155], [3.227, 3.726, 5.886]]}, "structure_after_relaxing": {"cell_A": [[6.454, 0.0, 0.0], [-3.227, 5.589, 0.0], [0.0, 0.0, 10.507]], "symbols": ["In", "N", "Ga", "N", "Ga", "N", "Al", "N", "Ga", "N", "Al", "N", "In", "N", "Al", "N", "Al", "N", "Al", "N", "Ga", "N", "In", "N", "Al", "N", "Al", "N", "In", "N", "Ga", "N"], "positions_A": [[0.033, 1.861, 1.341], [-0.037, 1.87, 3.447], [1.621, 0.933, 3.933], [1.763, 0.916, 0.58], [0.006, 1.889, 6.512], [0.126, 1.95, 8.538], [1.633, 0.958, 9.186], [1.612, 1.021, 5.872], [-1.587, 4.674, 1.292], [-1.609, 4.627, 3.279], [-0.007, 3.72, 3.898], [0.05, 3.846, 0.624], [-1.631, 4.637, 6.596], [-1.587, 4.671, 8.743], [0.016, 3.73, 9.245], [-0.017, 3.633, 5.751], [3.222, 1.846, 1.355], [3.243, 1.866, 3.254], [4.818, 0.939, 3.911], [4.715, 0.855, 0.83], [3.213, 1.889, 6.499], [3.099, 1.921, 8.472], [4.824, 0.954, 9.213], [4.831, 1.038, 5.831], [1.598, 4.653, 1.364], [1.601, 4.652, 3.293], [3.224, 3.706, 3.83], [3.191, 3.696, 0.767], [1.625, 4.636, 6.527], [1.591, 4.526, 8.646], [3.211, 3.704, 9.288], [3.239, 3.615, 5.694]]}}, "superlattice_before_relaxing": {"cell_A": [[6.454, 0.0, 0.0], [-3.227, 5.589, 0.0], [0.0, 0.0, 31.512]], "symbols": ["In", "N", "Ga", "N", "Ga", "N", "Ga", "N", "Ga", "N", "In", "N", "Ga", "N", "Ga", "N", "Ga", "N", "Ga", "N", "Ga", "N", "Ga", "N", "Ga", "N", "Ga", "N", "Ga", "N", "Ga", "N", "In", "N", "Ga", "N", "Ga", "N", "In", "N", "Ga", "N", "Ga", "N", "Ga", "N", "Ga", "N", "In", "N", "Ga", "N", "Ga", "N", "Al", "N", "Ga", "N", "Al", "N", "In", "N", "Al", "N", "Al", "N", "Al", "N", "Ga", "N", "In", "N", "Al", "N", "Al", "N", "In", "N", "Ga", "N", "In", "N", "Ga", "N", "Ga", "N", "Al", "N", "Al", "N", "Al", "N", "Al", "N", "Al", "N"], "positions_A": [[-0.0, 1.85, 1.288], [-0.0, 1.759, 3.399], [1.618, 0.919, 3.966], [1.72, 0.884, 0.586], [0.0, 1.84, 6.599], [0.0, 1.853, 8.568], [1.636, 0.926, 9.153], [1.619, 0.919, 5.936], [-1.62, 4.673, 1.262], [-1.708, 4.721, 3.216], [0.0, 3.76, 3.983], [0.0, 3.838, 0.604], [-1.635, 4.657, 6.601], [-1.632, 4.655, 8.546], [-0.0, 3.744, 9.149], [-0.0, 3.726, 6.102], [3.227, 1.852, 1.302], [3.227, 1.86, 3.292], [4.835, 0.919, 3.966], [4.734, 0.884, 0.586], [3.227, 1.868, 6.55], [3.227, 1.874, 8.504], [4.818, 0.926, 9.153], [4.835, 0.919, 5.936], [1.62, 4.673, 1.262], [1.708, 4.721, 3.216], [3.227, 3.74, 3.909], [3.227, 3.714, 0.649], [1.635, 4.657, 6.601], [1.632, 4.655, 8.546], [3.227, 3.716, 9.187], [3.227, 3.728, 5.892], [-0.0, 1.85, 11.788], [-0.0, 1.759, 13.899], [1.618, 0.919, 14.467], [1.72, 0.884, 11.086], [-1.62, 4.673, 11.763], [-1.708, 4.721, 13.717], [0.0, 3.76, 14.484], [0.0, 3.838, 11.105], [3.227, 1.852, 11.802], [3.227, 1.86, 13.792], [4.835, 0.919, 14.467], [4.734, 0.884, 11.086], [1.62, 4.673, 11.763], [1.708, 4.721, 13.717], [3.227, 3.74, 14.41], [3.227, 3.714, 11.149], [0.033, 1.861, 17.092], [-0.037, 1.87, 19.198], [1.621, 0.933, 19.683], [1.763, 0.916, 16.331], [0.006, 1.889, 22.263], [0.126, 1.95, 24.288], [1.633, 0.958, 24.937], [1.612, 1.021, 21.623], [-1.587, 4.674, 17.042], [-1.609, 4.627, 19.03], [-0.007, 3.72, 19.649], [0.05, 3.846, 16.375], [-1.631, 4.637, 22.347], [-1.587, 4.671, 24.494], [0.016, 3.73, 24.996], [-0.017, 3.633, 21.502], [3.222, 1.846, 17.106], [3.243, 1.866, 19.005], [4.818, 0.939, 19.662], [4.715, 0.855, 16.581], [3.213, 1.889, 22.25], [3.099, 1.921, 24.223], [4.824, 0.954, 24.964], [4.831, 1.038, 21.582], [1.598, 4.653, 17.115], [1.601, 4.652, 19.044], [3.224, 3.706, 19.581], [3.191, 3.696, 16.518], [1.625, 4.636, 22.278], [1.591, 4.526, 24.397], [3.211, 3.704, 25.039], [3.239, 3.615, 21.445], [0.033, 1.861, 27.599], [-0.037, 1.87, 29.705], [1.621, 0.933, 30.191], [1.763, 0.916, 26.838], [-1.587, 4.674, 27.55], [-1.609, 4.627, 29.538], [-0.007, 3.72, 30.156], [0.05, 3.846, 26.883], [3.222, 1.846, 27.614], [3.243, 1.866, 29.512], [4.818, 0.939, 30.169], [4.715, 0.855, 27.088], [1.598, 4.653, 27.622], [1.601, 4.652, 29.552], [3.224, 3.706, 30.088], [3.191, 3.696, 27.025]]}, "superlattice_after_relaxing": {"cell_A": [[6.454, 0.0, 0.0], [-3.227, 5.589, 0.0], [0.0, 0.0, 31.512]], "symbols": ["In", "N", "Ga", "N", "Ga", "N", "Ga", "N", "Ga", "N", "In", "N", "Ga", "N", "Ga", "N", "Ga", "N", "Ga", "N", "Ga", "N", "Ga", "N", "Ga", "N", "Ga", "N", "Ga", "N", "Ga", "N", "In", "N", "Ga", "N", "Ga", "N", "In", "N", "Ga", "N", "Ga", "N", "Ga", "N", "Ga", "N", "In", "N", "Ga", "N", "Ga", "N", "Al", "N", "Ga", "N", "Al", "N", "In", "N", "Al", "N", "Al", "N", "Al", "N", "Ga", "N", "In", "N", "Al", "N", "Al", "N", "In", "N", "Ga", "N", "In", "N", "Ga", "N", "Ga", "N", "Al", "N", "Al", "N", "Al", "N", "Al", "N", "Al", "N"], "positions_A": [[-0.03, 1.857, 1.233], [-0.01, 1.761, 3.355], [1.608, 0.921, 3.93], [1.713, 0.883, 0.606], [-0.004, 1.838, 6.578], [-0.003, 1.847, 8.552], [1.63, 0.921, 9.145], [1.613, 0.917, 5.909], [-1.636, 4.668, 1.248], [-1.718, 4.714, 3.2], [-0.003, 3.758, 3.954], [-0.012, 3.858, 0.572], [-1.638, 4.656, 6.58], [-1.633, 4.652, 8.531], [-0.004, 3.735, 9.139], [-0.005, 3.723, 6.078], [3.224, 1.865, 1.271], [3.224, 1.865, 3.265], [4.832, 0.92, 3.938], [4.707, 0.877, 0.523], [3.221, 1.862, 6.531], [3.223, 1.866, 8.491], [4.817, 0.922, 9.142], [4.83, 0.916, 5.914], [1.615, 4.677, 1.23], [1.706, 4.72, 3.188], [3.219, 3.739, 3.893], [3.218, 3.723, 0.56], [1.628, 4.655, 6.583], [1.626, 4.651, 8.533], [3.224, 3.711, 9.167], [3.221, 3.725, 5.879], [-0.004, 1.843, 11.813], [-0.003, 1.753, 13.947], [1.644, 0.903, 14.452], [1.712, 0.879, 11.086], [-1.626, 4.662, 11.754], [-1.719, 4.705, 13.714], [0.005, 3.779, 14.477], [-0.003, 3.826, 11.103], [3.226, 1.851, 11.785], [3.229, 1.865, 13.773], [4.81, 0.896, 14.46], [4.738, 0.88, 11.081], [1.622, 4.663, 11.747], [1.719, 4.708, 13.7], [3.221, 3.73, 14.44], [3.226, 3.709, 11.129], [0.002, 1.806, 17.07], [-0.028, 1.865, 19.191], [1.636, 0.945, 19.685], [1.767, 0.869, 16.399], [0.02, 1.895, 22.271], [0.134, 1.957, 24.302], [1.637, 0.965, 24.959], [1.627, 1.028, 21.63], [-1.614, 4.657, 17.121], [-1.614, 4.63, 19.084], [0.011, 3.721, 19.633], [0.045, 3.846, 16.592], [-1.615, 4.639, 22.346], [-1.578, 4.68, 24.502], [0.022, 3.736, 25.011], [-0.0, 3.634, 21.496], [3.239, 1.836, 17.063], [3.276, 1.871, 18.982], [4.839, 0.948, 19.689], [4.701, 0.824, 16.417], [3.222, 1.889, 22.277], [3.108, 1.922, 24.249], [4.838, 0.963, 24.994], [4.84, 1.045, 21.603], [1.62, 4.664, 17.132], [1.635, 4.676, 19.06], [3.236, 3.704, 19.609], [3.189, 3.698, 16.466], [1.632, 4.64, 22.292], [1.596, 4.537, 24.414], [3.219, 3.712, 25.047], [3.244, 3.61, 21.47], [0.038, 1.881, 27.659], [-0.04, 1.894, 29.786], [1.646, 0.92, 30.199], [1.758, 0.926, 26.868], [-1.59, 4.675, 27.566], [-1.618, 4.623, 29.552], [-0.004, 3.769, 30.205], [0.051, 3.851, 26.899], [3.222, 1.866, 27.63], [3.24, 1.897, 29.529], [4.791, 0.917, 30.159], [4.723, 0.868, 27.125], [1.604, 4.654, 27.632], [1.605, 4.645, 29.552], [3.216, 3.726, 30.15], [3.194, 3.705, 27.027]]}, "run_times": ["r²SCAN+rVV10 relaxation of the 32-atom cell in our DFT code (32 atoms): 17 s on 16 vCPUs (AMD EPYC).", "HSE06 levels of the 32-atom cell in our DFT code (32 atoms): 64 s on 16 vCPUs (Intel Xeon).", "r²SCAN+rVV10 relaxation of a random cell of 256 atoms in our DFT code, 12 runs (256 atoms): 119 to 793 s each on 32 vCPUs (AMD EPYC, Intel Xeon).", "HSE06 levels of a random cell of 256 atoms in our DFT code, 6 runs (256 atoms): 171 to 417 s each on 32 vCPUs (Intel Xeon).", "HSE06 levels of a random cell of 256 atoms in our DFT code, 6 runs (256 atoms): 17 to 23 s each on one H100."]}